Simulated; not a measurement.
{"formula": "Sc8BiSb5", "space_group": "I-4", "property": "orbital make-up of the electronic states", "method": {"name": "r²SCAN, with Löwdin's projections of the states", "program": "our DFT code", "known_error": "In our tests on 61 crystals, our DFT code and VASP agreed within 0.05 eV on a centre and 1 point on a share nine times in ten, but another choice of orbitals often changes a share by 10 to 60% of itself, and typically moves a centre by 0.1 eV, or by 0.3 for an early metal's d and 0.7 for a metal's p."}, "notes": ["Our DFT code projects the states on free atoms' orbitals, made orthogonal by Löwdin's method, and our own script averages over energy, so counts and shares are approximate.", "A shell's centre is the mean energy of the middle 80% of its filled states, over all its element's atoms, and its marks are the means around their 10% and 90% points. Its count includes its share of the bonds, so a formally empty shell has one too.", "Energies are from the Fermi level, and states are counted down to −17 eV. A shell may have gaps between its marks, so its centre is a mean and needn't be a level. Weight in a distant band can pull a mark far out, and the centre too.", "Densities of states are of both spins, and are converged to about 5%, except beside narrow peaks and in dips. Those at the Fermi level are averaged over about 0.1 eV, so beside a steep edge they take in its tail.", "The rest of the states lies in shells that aren't named, such as most elements' outer s, or in no orbital, as between the atoms. Most metals' empty p shells aren't projected on, so their neighbours' counts and shares take in part of that weight.", "The d shell of Sc is wide enough to take in part of the neighbours' states, so its weight in the filled states and at the Fermi level can be too high.", "These states are calculated without spin–orbit coupling, which would split Bi 6p and Sb 5p.", "The remaining notes are on the crystal's structure and ground state.", "r²SCAN can give a metal moments that are too large, or that the real one lacks, and can choose the wrong order."], "structure": {"cell": {"a": 8.75, "c": 8.746}, "sites": [["Sc", "8g", 0.0788, 0.1738, 0.3013], ["Sc", "8g", 0.0783, 0.3313, 0.9527], ["Bi", "2a", 0, 0, 0], ["Sb", "2c", 0, 0.5, 0.25], ["Sb", "8g", 0.1259, 0.2496, 0.6267]], "relaxed_in": "r²SCAN", "starting_structure": "a calculated one from the Alexandria database"}, "values": {"filled_shells": {"Sc 3d": {"electrons_per_atom": 1.9, "centre_eV": -2.09, "lower_mark_eV": -6.0, "upper_mark_eV": -0.3}, "Bi 6s": {"electrons_per_atom": 1.7, "centre_eV": -11.67, "lower_mark_eV": -11.9, "upper_mark_eV": -9.8}, "Bi 6p": {"electrons_per_atom": 4.0, "centre_eV": -3.13, "lower_mark_eV": -4.9, "upper_mark_eV": -1.7}, "Sb 5s": {"electrons_per_atom": 1.6, "centre_eV": -10.06, "lower_mark_eV": -10.7, "upper_mark_eV": -8.5}, "Sb 5p": {"electrons_per_atom": 4.0, "centre_eV": -3.29, "lower_mark_eV": -4.9, "upper_mark_eV": -1.9}}, "states_at_the_fermi_level_per_eV_per_atom": 0.33, "mean_states_per_eV_per_atom_in_ranges_from_the_fermi_level": {"−1.5 to 0 eV": 0.34, "−0.3 to 0 eV": 0.41, "0 to 0.3 eV": 0.81, "0 to 1.5 eV": 0.94}, "shares_at_the_fermi_level_percent": {"Sc 3d": 82, "Sb 5p": 7, "Bi 6p": 2, "the rest": 9}, "states_at_the_fermi_level_per_eV_per_atom_of_its_element": {"Sc 3d": 0.48, "Bi 6s": 0.003, "Bi 6p": 0.081, "Sb 5s": 0.003, "Sb 5p": 0.067}}, "ground_state": {"method": "r²SCAN", "program": "our DFT code", "energy_above_hull_meV_per_atom": 25, "magnetic_order": "ferromagnetic"}, "notes_on_the_results": {"notes": ["Within 1.5 eV of the Fermi level the density of states, per eV and atom and averaged over about 0.1 eV, is highest (1.33) at +1.35 eV. Within 1.5 eV of the Fermi level it is lowest (0.052) at −1.00 eV."]}, "run_times": {"this_property": ["Our DFT code, r²SCAN single point with density of states (14 atoms, 6×6×6 k-mesh, 11×11×11 k-mesh for the density of states, spin-polarised): 3.2 min on 16 vCPUs (AMD EPYC)."]}}